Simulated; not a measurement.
{"formula": "BiOCl", "space_group": "P4/nmm", "property": "the gap and the moments in a hybrid functional", "method": {"name": "a hybrid functional, starting from the crystal as relaxed in r²SCAN+rVV10", "program": "dft", "settings": {"hybrid": "B3LYP"}, "run_in": "B3LYP", "as_run": ["The DFT code calculated the crystal as relaxed in r²SCAN+rVV10, with no atom moved, in B3LYP, which has 20% exact exchange at every range, with parameters fitted to molecules."], "in_general": "Bands and any moments are made self-consistent in the hybrid from the ground state's magnetic order, with atoms held and without spin–orbit coupling. The less a crystal screens, the more exact exchange it needs. In our tests against 125 nonmagnetic solids' measured gaps, HSE06 was mostly nearer where PBE0 gave under 5 eV, which averaged 0.5 too wide. PBE0 was nearer above. Beyond 6.5 eV both fell short. The DFT code gives the levels and the moments, and our own scripts find the band edges among them.", "caveats": ["Spin–orbit coupling, which is left out, may narrow this gap. In our tests on 266 insulators with bismuth, pooled over methods from PBE and r²SCAN to hybrids and G₀W₀, it took 0.45 eV off the gap in the median, and up to 1.7."]}, "notes": ["The DFT code calculated the crystal as relaxed in r²SCAN+rVV10, with no atom moved, in B3LYP, which has 20% exact exchange at every range, with parameters fitted to molecules."], "values": {"band_gap_by_B3LYP_in_eV": 4.04}, "structure": {"origin_choice": 2, "cell": {"a": 3.887, "c": 7.377}, "sites": [["Bi", "2c", 0.25, 0.25, 0.17], ["O", "2a", 0.75, 0.25, 0], ["Cl", "2c", 0.25, 0.25, 0.6492]], "relaxed_in": "r²SCAN+rVV10", "starting_structure": "a measured one from the Crystallography Open Database"}, "notes_on_the_results": {"notes": ["Band gap (B3LYP): 4.04 eV, indirect, from a point near k = (0.41, 0, 0.48) to Z. The least direct gap is 4.52 eV, at Z. Spin–orbit coupling, which is left out, may narrow this gap. In our tests on 266 insulators with bismuth, pooled over methods from PBE and r²SCAN to hybrids and G₀W₀, it took 0.45 eV off the gap in the median, and up to 1.7. r²SCAN+rVV10's own gap is 2.98 eV, and its least direct gap is 3.42 eV. Here k is in the reciprocal axes of the conventional cell."]}, "run_times": {"this_calculation": ["B3LYP single point with band energies (6 atoms, 72 k-points, bands at 4 k-points): 56 s on 16 vCPUs (AMD EPYC)."]}}